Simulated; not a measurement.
{"formula": "Zn(BF4)F", "space_group": "C2/c", "property": "band gap under pressure", "method": {"name": "r²SCAN, from cells of slightly less and more volume with the shape and atoms relaxed, at 0 K", "program": "dft", "known_error": "In our tests of r²SCAN on nine mostly stiff crystals without moments, the gap's dE/d ln V was on average 1.0 eV from the measured one and its dE/dP 7 meV per GPa, though a soft crystal's error per GPa can be many times that."}, "notes": ["The remaining notes are on the crystal's structure and ground state.", "The gap of a halide in r²SCAN is typically 25 to 35% too narrow, by our tests."], "caution": "Some of these results are doubtful; see the notes after them.", "structure": {"cell": {"a": 7.45, "b": 7.158, "c": 7.177, "beta": 119.13}, "sites": [["Zn", "4a", 0, 0, 0], ["B", "4e", 0, 0.3965, 0.25], ["F", "4e", 0, 0.9195, 0.25], ["F", "8f", 0.0093, 0.2838, 0.4149], ["F", "8f", 0.1745, 0.5099, 0.3308]], "relaxed_in": "r²SCAN", "starting_structure": "a calculated one from the Alexandria database"}, "values": {"gap_slope_with_pressure_meV_per_GPa": -9.2, "gap_slope_with_log_volume_eV": 0.23, "least_direct_gap_slope_with_log_volume_eV": 0.23, "hydrostatic_bulk_modulus_GPa": 25.4}, "ground_state": {"method": "r²SCAN", "program": "dft", "energy_above_hull_meV_per_atom": 0, "band_gap_eV": 5.99, "magnetic_order": "none"}, "notes_on_the_results": {"notes": ["With 2% less and more volume (steps of 0.02 in ln V), and the shape and atoms relaxed, the pressure changes by +0.56 and −0.45 GPa, which is a bulk modulus of 25.4 GPa. Each 1% of volume changes a by 0.12%, b by 0.79% and c by 0.06%, and the angles too.", "The r²SCAN gap changes by −3 meV when squeezed and by +6 meV when stretched, so dE/d ln V is 0.23 eV and dE/dP is −9.2 meV per GPa. The two sides differ, so that slope is rough.", "The gap stays direct, so the least direct gap has nearly the same slope.", "A slope of under 1 eV in the volume is within the method's error, so even its sign is unsure."]}, "run_times": {"this_property": ["r²SCAN relaxation in a fixed cell, 7 runs (14 atoms, 243 k-points): from 7 s (2 steps) to 25 s (5 steps) on 16 vCPUs (AMD EPYC), summing to 95 s.", "r²SCAN single point with band energies, 3 runs (14 atoms, 60 k-points, bands at 42 k-points): 10 s each on 4 vCPUs (AMD EPYC), summing to 30 s.", "Together these used 27 vCPU-minutes."]}}